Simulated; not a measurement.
{"formula": "Ba3Gd2O7", "space_group": "I4/mmm", "property": "band gap", "method": {"name": "HSE06, without phonons or spin–orbit coupling", "program": "dft", "known_error": "In our tests HSE06 and r²SCAN disagreed on which magnets are half-metals, as on Co₂MnSi and Co₂FeSi, and we have no test of one spin's gap against measurement."}, "notes": ["HSE06 exaggerates a metal's splitting of the spins, and can make a half-metal of one that really has no such gap, or no moments.", "The calculation keeps the crystal's symmetry, so it could miss a gap that needs orbitals or charges to order, or atoms to pair.", "The remaining notes are on the crystal's structure and ground state.", "Without a U, r²SCAN can turn an insulating oxide or halide with moments into a metal.", "r²SCAN can give a metal moments that are too large, or that the real one lacks, and can choose the wrong order."], "caution": "The crystal's structure or ground state is in some doubt; see the notes after the results.", "values": {"band_gap_eV": 0.0, "gap_of_one_spin_eV": 5.78}, "structure": {"cell": {"a": 4.403, "c": 22.027}, "sites": [["Ba", "2a", 0, 0, 0], ["Ba", "4e", 0, 0, 0.1847], ["Gd", "4e", 0, 0, 0.4002], ["O", "2b", 0, 0, 0.5], ["O", "4e", 0, 0, 0.2999], ["O", "8g", 0, 0.5, 0.0982]], "relaxed_in": "r²SCAN", "starting_structure": "a calculated one from the Alexandria database"}, "ground_state": {"method": "r²SCAN", "program": "dft", "energy_above_hull_meV_per_atom": 100, "band_gap_eV": 0.0, "magnetic_order": "ferromagnetic", "kind_of_order_is_decided_in_this_method": false}, "notes_on_the_results": {"notes": ["It is a half-metal in HSE06: the minority spin has a gap of 5.78 eV, with the Fermi level about 0.8 eV above the gap's lower edge.", "In r²SCAN it is a half-metal too.", "The remaining notes are on the crystal's structure and ground state.", "The magnetic order is undecided, since the lowest states are too close to rank with confidence."]}, "run_times": {"this_property": ["HSE06 single point with band energies, 2 runs (12 atoms, 72 k-points, bands at 6 k-points, spin-polarised): 2.2 to 3.8 min each on 16 vCPUs (AMD EPYC).", "PBEsol+U single point, 2 runs (12 atoms, 25 k-points, spin-polarised): 6 to 12 s each on 4 vCPUs.", "PBEsol+U search for the lowest filling of the orbitals (12 atoms, 25 k-points, spin-polarised, light settings): 20 s on 4 vCPUs (AMD EPYC 7R43).", "Together these used 99 vCPU-minutes."]}}